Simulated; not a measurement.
{"formula": "C9H13ClN2O2", "space_group": "P-1", "property": "refractive index and optical absorption", "method": {"name": "r²SCAN+rVV10 by independent particles, moved to HSE06's gap, without excitons, local fields, phonons or spin–orbit coupling", "program": "dft", "known_error": "In our tests on three crystals of molecules or rare-gas atoms the refractive index was 6 to 9% too high, partly because their relaxed cells are denser than the measured ones."}, "notes": ["Local fields, which are strong in a molecule or a molecular ion, would lower the index most along its bonds, and can halve the birefringence, though they hardly changed a carbonate's.", "The onsets rest on HSE06's gap, which is too narrow in such crystals, and leave out excitons, which lower a real edge and so take back much of that error, or reverse it. In our two tests, that gap lay 0.3 and 0.4 eV above the measured edge of absorption.", "Coordinates of k are in the reciprocal axes of the conventional cell."], "caution": "The crystal's structure or ground state is in some doubt; see the notes after the results.", "structure": {"cell": {"a": 6.57, "b": 8.468, "c": 9.714, "alpha": 104.99, "beta": 100.01, "gamma": 99.15}, "sites": [["C", "2i", 0.1243, 0.2777, 0.274], ["C", "2i", 0.1532, 0.2254, 0.3975], ["C", "2i", 0.1658, 0.4471, 0.2816], ["C", "2i", 0.2255, 0.3462, 0.5353], ["C", "2i", 0.2401, 0.5725, 0.4152], ["C", "2i", 0.254, 0.3031, 0.6672], ["C", "2i", 0.2704, 0.5189, 0.544], ["C", "2i", 0.3221, 0.4243, 0.8], ["C", "2i", 0.3672, 0.5916, 0.8027], ["H", "2i", 0.0663, 0.1866, 0.1673], ["H", "2i", 0.1204, 0.0936, 0.3905], ["H", "2i", 0.1445, 0.1204, 0.9343], ["H", "2i", 0.1382, 0.4837, 0.1819], ["H", "2i", 0.2214, 0.1718, 0.6617], ["H", "2i", 0.2432, 0.7653, 0.3263], ["H", "2i", 0.2488, -0.0008, 0.0045], ["H", "2i", 0.3191, 0.8294, 0.5163], ["H", "2i", 0.34, 0.3924, 0.9017], ["H", "2i", 0.3564, 0.0063, 0.8053], ["H", "2i", 0.38, 0.7618, 0.6906], ["H", "2i", 0.4246, 0.6949, 0.9023], ["H", "2i", 0.431, 0.9766, 0.2422], ["O", "2i", 0.2787, 0.0844, 0.9549], ["O", "2i", 0.4209, 0.9637, 0.7212], ["N", "2i", 0.283, 0.7361, 0.4211], ["N", "2i", 0.3418, 0.633, 0.679], ["Cl", "2i", 0.147, 0.8072, 0.1055]], "relaxed_in": "r²SCAN+rVV10", "starting_structure": "a measured one from the Crystallography Open Database"}, "values": {"refractive_index_at_long_wavelengths": 1.82, "electronic_permittivity": 3.33, "refractive_index_at_589_nm": 1.94, "refractive_index_at_589_nm_by_polarisation": {"at 4° from a": 1.67, "nearly perpendicular to the ac plane": 2.04, "at 14° from c": 2.08}, "birefringence_at_long_wavelengths": 0.379, "birefringence_at_589_nm": 0.413, "abbe_number": null, "onset_of_direct_absorption_at_1_per_μm_eV": 2.75, "onset_above_band_gap_eV": 0.11, "onset_of_direct_absorption_at_10_per_μm_eV": 2.75, "direct_absorption_at_589_nm_per_μm": 0, "efficiency_of_an_ideal_solar_cell_0.5_μm_thick_by_direct_absorption_percent": 5.9}, "ground_state": {"method": "r²SCAN+rVV10", "program": "dft", "energy_above_hull_meV_per_atom": 134, "magnetic_order": "none"}, "notes_on_the_results": {"notes": ["Every transition is moved up by 0.67 eV, which makes the least direct gap 2.75 eV, as in HSE06. The band gap in HSE06 is 2.64 eV, and without phonons nothing is absorbed between the two.", "The transition across r²SCAN+rVV10's least direct gap, at a point near k = (0.27, −0.36, 0.3), is weak: its Kane energy 2|p|²/m is 0.13 eV, as a mean over polarisations. The first transition at that point whose mean Kane energy is 1 eV or more lies 1.53 eV higher. But absorption is strong just above that gap, so the transition across the least direct gap doesn't describe the edge.", "Some polarisation reaches 1 per μm at 2.75 eV, and each has done so by 4.07 eV. But they don't all reach it at once until 4.41 eV.", "Up to 10 eV, the mean ε₂, smoothed by 0.1 eV, has 6 peaks, of which the lowest in energy and the most prominent are 5.2 at 4.2 eV, 3.9 at 5.2 eV, 1.9 at 6.1 eV and 2.1 at 6.6 eV.", "The mean index rises by 0.1826 from 656 to 486 nm, for an Abbe number of 5.1, which doesn't count, since the crystal absorbs at or near those wavelengths.", "Sunlight (AM1.5G) offers 4.6 mA/cm² above the band gap of 2.64 eV, of which a film 500 nm thick on a mirror, with no reflection at its front, absorbs 2.8 by direct transitions. With only the radiative loss of a perfect absorber with that gap, a film's efficiency would be 5.9%.", "The remaining notes are on the crystal's structure and ground state.", "Its volume ends 5% smaller than in the measured structure from which it began. The calculation leaves out thermal and zero-point expansion.", "In our tests on crystals of molecules, so narrow a gap in r²SCAN+rVV10 was typically 25 to 40% narrower than HSE06's, which may itself be too narrow."]}, "run_times": {"this_property": ["HSE06 single point with band energies (54 atoms, 24 k-points, bands at 6 k-points): 45 s on 32 vCPUs (Intel Xeon).", "r²SCAN+rVV10 single point with independent-particle optics (54 atoms, 45 k-points, 204 bands, k·p interpolation between the k-points): 34 s on 16 vCPUs (AMD EPYC).", "r²SCAN+rVV10 single point with independent-particle optics (54 atoms, 45 k-points, 1 k-point for the optics, 69 empty bands): 40 s on 16 vCPUs (Intel Xeon).", "Together these used 44 vCPU-minutes."]}}